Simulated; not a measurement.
{"material": "amorphous SiO₂/largely crystalline HfO₂ with an oxide layer of 75% Sr and 25% Ga", "family": "dipole layers between amorphous silica and largely crystalline hafnia", "design": {"dopant": "Sr", "codopant": "Ga", "share": 25}, "added_cations_1e14_per_cm2": {"Ga": 1.81, "Sr": 5.44}, "method": "Learned potentials made this structure. NEP89 quenched the two films, and PET-MAD relaxed them, and then, with every mass set to 25 u, melted the middle of the stack at 5000 K, held it at 3200 K for 4.5 ps, cooled it to 1400 K in 9 ps and then to 100 K, and relaxed it. r²SCAN at 500 eV (PAW, Γ point, dipole correction) then relaxed it for up to 12 steps, towards 0.12 eV/Å. Atoms tagged 0 stayed where the potentials put them, and those tagged 2 moved as one body. The undoped stacks' and crystalline oxides' values were calculated beforehand in the DFT code, with the same PAW files. A threshold shift is the vacuum step of a blank, which is the same stack with a layer of HfO₂, less this stack's.", "check_against_measurements": "This method missed its check: for six elements, differences between mean shifts were 0.32 V off, where 0.25 was allowed and predicting no change gives 0.44. That supports a large change's direction, and not its size. The other quantities are unchecked. No measured shift was compared for Ga. Measured with Sr alone, in other stacks: the most negative of five caps of unknown dose (Kirsch et al., Applied Physics Letters, 2008), whose shifts were 0.25 to 0.6 V in size (Sivasubramani et al., VLSI Symposium 2007).", "limits": "There is no silicon channel, gate metal or fixed charge, and the layer was put at the interface by hand. The potentials have no explicit long-range electrostatics. PET-MAD's energies favour large dipoles more than r²SCAN's do, so it probably exaggerates differences between layers. The slab's free faces can set its gap. The melt's height is fixed by an assumed volume for each oxide, which the added thickness mostly repeats.", "note": "This is one small glass. Its step scatters from glass to glass by 0.6 to 1.2 V, depending on the layer, so only the mean of many is a prediction. A state's shares are as the DFT code divides it among the atoms, and another division would give other shares.", "zero_of_the_shifts": "The blank only adds HfO₂ to HfO₂, which should shift nothing, yet its vacuum step lies 0.26 ± 0.05 V from that of the stack with no layer, for an unknown cause. So the zero of these shifts is unsure by about that much, and those from the blank were mostly more negative than the measured ones.", "threshold_shift_of_all_cells_V": {"mean": -0.777, "standard_error": 0.074, "cells": 128, "mean_from_the_stack_with_no_layer": -0.512}, "r2SCAN": {"vacuum_step_hafnia_less_silica_eV": -0.188, "slab_gap_eV": 3.739, "highest_filled_state_shares": {"O": 0.94, "Si": 0.0, "Hf": 0.05, "Sr": 0.01, "Ga": 0.0}, "lowest_empty_state_shares": {"O": 0.6, "Si": 0.1, "Hf": 0.03, "Sr": 0.19, "Ga": 0.08}, "threshold_shift_V": -1.653, "largest_force_left_eV_per_angstrom": 0.421, "dopants": {"Ga": {"effective_coordination_number": 4.33, "oxygen_bond_angstrom": 1.893, "share_of_its_oxygens_on_Si": 0.25, "share_of_its_oxygens_on_Hf": 0.62}, "Sr": {"effective_coordination_number": 4.91, "oxygen_bond_angstrom": 2.495, "share_of_its_oxygens_on_Si": 0.65, "share_of_its_oxygens_on_Hf": 0.42}}, "Si_O_Si_bridges": 41, "oxygens_on_one_Si": 14, "O_O_bonds": 0}, "structure_from_the_learned_potentials": {"cell_angstrom": [10.5, 10.5, 29.0], "elements": "O Si O Si O O Si Si O Si O Si O O O O Si O O O O Si Si O O O Si O O O O O Si O O O O Si O O O O Si O O Si Si Si O O O Si O O Si O O O O O O Si Si O O O O O Si Si Si Si O Hf O O Hf O O O Hf Hf O O O Hf O Hf O Hf O O Hf O O O O Hf O O O O O Hf Hf O O Hf Hf O O Hf Hf O Hf O O Hf O O O O O O O O Hf O Hf O Hf O O O O O O Hf O O O Hf Hf Hf Sr Sr Ga O Sr O Sr O O Sr Sr O O O O Ga O", "tags": "00111000011111000101011110011001010101110110101111110011011000000000001111222222211212111121222212111111212122222222212111122221112212121111211111111111111111111", "positions_angstrom": [[10.264, 2.8, 5.4], [2.263, 7.018, 6.945], [4.532, 5.642, 12.342], [9.46, 6.679, 16.787], [3.374, 8.182, 11.174], [3.798, 2.827, 8.19], [10.419, 5.594, 7.44], [8.931, 3.667, 5.909], [3.517, 6.931, 5.942], [5.742, 5.369, 13.375], [4.381, 1.097, 10.126], [3.526, 2.467, 9.763], [7.784, 3.849, 11.185], [1.927, 9.852, 12.95], [2.628, 7.058, 8.525], [5.298, 7.05, 7.766], [6.586, 6.3, 8.358], [9.865, 7.861, 17.867], [7.691, 7.498, 8.423], [8.808, 6.398, 10.559], [1.378, 5.684, 6.762], [9.452, 0.137, 12.235], [3.094, 8.628, 12.807], [9.341, 2.414, 9.905], [0.04, 0.111, 10.967], [4.754, 1.205, 6.248], [3.985, 2.627, 6.585], [6.313, 9.874, 10.801], [10.387, 0.85, 13.395], [5.816, 10.239, 8.219], [1.142, 0.468, 6.031], [4.418, 9.384, 13.31], [9.658, 3.0, 8.47], [2.445, 7.381, 13.593], [2.437, 2.69, 6.037], [2.523, 3.924, 12.773], [10.167, 6.987, 8.217], [7.529, 5.435, 10.992], [4.165, 3.702, 10.668], [7.942, 7.1, 16.373], [7.506, 3.908, 5.123], [1.017, 8.107, 10.389], [5.819, 0.392, 9.73], [3.308, 9.922, 7.341], [8.357, 1.352, 11.957], [5.055, 7.336, 6.178], [0.319, 9.491, 9.819], [9.032, 7.443, 9.272], [6.408, 5.716, 9.863], [6.812, 1.747, 9.74], [9.293, 8.976, 9.615], [3.356, 4.731, 11.668], [1.452, 8.335, 6.437], [1.031, 9.946, 8.437], [2.435, 7.277, 10.169], [2.044, 2.266, 10.25], [5.306, 8.948, 5.955], [2.394, 5.764, 10.787], [7.063, 5.924, 12.47], [5.923, 6.235, 5.313], [10.247, 4.506, 8.623], [1.723, 9.815, 7.015], [6.281, 4.722, 5.884], [6.855, 5.044, 7.373], [4.933, 3.802, 5.956], [8.547, 2.899, 7.292], [9.44, 5.187, 6.219], [0.447, 2.175, 7.885], [0.943, 2.064, 6.316], [4.836, 10.209, 6.913], [1.078, 0.022, 14.249], [7.933, 2.291, 10.713], [0.784, 2.51, 19.787], [0.77, 9.31, 18.55], [0.7, 6.36, 23.814], [0.694, 8.802, 23.875], [9.449, 2.414, 23.453], [2.445, 6.41, 21.855], [4.195, 6.359, 23.812], [2.446, 1.162, 21.871], [2.445, 7.656, 23.444], [4.218, 4.05, 18.593], [5.64, 0.042, 18.158], [9.446, 9.134, 22.062], [5.889, 2.84, 18.128], [5.948, 2.414, 23.453], [4.152, 10.483, 20.233], [5.95, 1.333, 19.699], [7.696, 7.725, 19.677], [2.384, 6.659, 19.724], [5.943, 6.414, 21.854], [6.03, 5.377, 18.462], [0.698, 4.997, 22.337], [2.446, 3.88, 22.056], [7.697, 8.802, 23.877], [0.697, 3.559, 23.872], [7.692, 0.078, 20.171], [9.446, 7.658, 23.445], [4.202, 2.545, 20.021], [2.427, 7.995, 18.109], [5.479, 7.798, 17.714], [4.16, 5.306, 20.205], [5.799, 3.85, 13.887], [9.451, 6.655, 19.774], [4.196, 10.249, 22.353], [0.766, 0.001, 20.238], [9.449, 6.41, 21.858], [0.748, 3.892, 18.273], [7.698, 10.25, 22.355], [5.948, 3.885, 22.058], [7.698, 1.117, 23.83], [2.447, 2.412, 23.453], [0.696, 10.249, 22.354], [9.45, 3.88, 22.054], [7.7, 4.996, 22.335], [0.7, 1.115, 23.83], [4.195, 8.8, 23.874], [9.419, 1.373, 19.702], [4.198, 1.114, 23.829], [4.45, 4.839, 16.52], [2.659, 2.668, 18.034], [9.415, 5.447, 17.938], [7.652, 2.518, 19.894], [5.948, 9.138, 22.066], [7.7, 3.559, 23.868], [5.947, 1.166, 21.871], [5.946, 7.656, 23.444], [2.422, 5.249, 18.276], [6.105, 6.229, 16.524], [9.732, 0.094, 18.19], [4.196, 4.996, 22.336], [2.446, 9.135, 22.062], [7.887, 5.194, 20.172], [9.447, 1.161, 21.872], [0.665, 7.845, 20.022], [7.695, 6.362, 23.808], [2.46, 0.009, 18.216], [2.499, 1.385, 19.755], [0.605, 5.264, 20.078], [4.306, 2.186, 15.545], [4.196, 3.557, 23.869], [7.681, 3.942, 18.459], [4.116, 9.258, 18.545], [5.94, 6.809, 19.831], [0.616, 2.821, 11.885], [2.367, 5.915, 15.615], [5.564, 3.478, 15.75], [4.194, 7.847, 20.012], [3.999, 1.378, 13.209], [10.463, 6.417, 15.604], [6.484, 8.509, 12.565], [9.419, 2.9, 18.167], [7.116, 4.364, 16.375], [0.03, 7.67, 13.563], [7.702, 9.327, 17.851], [0.495, 9.411, 15.195], [5.685, 6.477, 14.56], [2.025, 1.197, 14.818], [1.256, 3.734, 16.253], [2.542, 2.421, 16.113], [8.852, 9.246, 12.676]]}, "structure_after_r2SCAN": {"cell_angstrom": [10.5, 10.5, 29.0], "elements": "O Si O Si O O Si Si O Si O Si O O O O Si O O O O Si Si O O O Si O O O O O Si O O O O Si O O O O Si O O Si Si Si O O O Si O O Si O O O O O O Si Si O O O O O Si Si Si Si O Hf O O Hf O O O Hf Hf O O O Hf O Hf O Hf O O Hf O O O O Hf O O O O O Hf Hf O O Hf Hf O O Hf Hf O Hf O O Hf O O O O O O O O Hf O Hf O Hf O O O O O O Hf O O O Hf Hf Hf Sr Sr Ga O Sr O Sr O O Sr Sr O O O O Ga O", "tags": "00111000011111000101011110011001010101110110101111110011011000000000001111222222211212111121222212111111212122222222212111122221112212121111211111111111111111111", "positions_angstrom": [[10.264, 2.8, 5.4], [2.263, 7.018, 6.945], [4.714, 5.739, 11.996], [9.746, 6.605, 16.118], [3.453, 8.286, 10.972], [3.798, 2.827, 8.19], [10.419, 5.594, 7.44], [8.931, 3.667, 5.909], [3.517, 6.931, 5.942], [5.834, 5.368, 13.094], [4.372, 1.106, 10.076], [3.49, 2.473, 9.754], [7.949, 3.865, 11.125], [1.858, 9.668, 12.804], [2.628, 7.058, 8.525], [5.298, 7.05, 7.766], [6.586, 6.3, 8.358], [10.187, 7.813, 17.132], [7.691, 7.498, 8.423], [8.926, 6.432, 10.522], [1.378, 5.684, 6.762], [9.485, 0.121, 12.275], [3.186, 8.648, 12.615], [9.368, 2.295, 9.85], [0.058, 0.108, 11.002], [4.754, 1.205, 6.248], [3.985, 2.627, 6.585], [6.286, 9.946, 10.855], [10.419, 0.659, 13.52], [5.816, 10.239, 8.219], [1.142, 0.468, 6.031], [4.441, 9.467, 13.156], [9.658, 3.0, 8.47], [2.617, 7.317, 13.279], [2.437, 2.69, 6.037], [2.724, 4.133, 12.814], [10.167, 6.987, 8.217], [7.677, 5.436, 10.926], [4.174, 3.712, 10.6], [8.24, 7.048, 15.668], [7.506, 3.908, 5.123], [1.021, 8.124, 10.397], [5.829, 0.419, 9.724], [3.308, 9.922, 7.341], [8.441, 1.388, 12.025], [5.055, 7.336, 6.178], [0.326, 9.523, 9.826], [9.047, 7.482, 9.243], [6.506, 5.682, 9.843], [6.81, 1.775, 9.832], [9.304, 9.014, 9.584], [3.441, 4.824, 11.565], [1.452, 8.335, 6.437], [1.031, 9.946, 8.437], [2.455, 7.318, 10.125], [2.062, 2.269, 10.395], [5.306, 8.948, 5.955], [2.403, 5.816, 10.744], [7.232, 5.962, 12.381], [5.923, 6.235, 5.313], [10.247, 4.506, 8.623], [1.723, 9.815, 7.015], [6.281, 4.722, 5.884], [6.855, 5.044, 7.373], [4.933, 3.802, 5.956], [8.547, 2.899, 7.292], [9.44, 5.187, 6.219], [0.447, 2.175, 7.885], [0.943, 2.064, 6.316], [4.836, 10.209, 6.913], [1.315, -0.023, 14.151], [8.021, 2.282, 10.733], [1.155, 2.482, 19.211], [1.146, 9.313, 17.614], [1.087, 6.319, 23.143], [1.082, 8.761, 23.205], [9.836, 2.373, 22.782], [2.832, 6.368, 21.185], [4.582, 6.318, 23.142], [2.834, 1.121, 21.201], [2.832, 7.614, 22.774], [4.565, 4.026, 18.036], [6.024, -0.004, 17.472], [9.833, 9.093, 21.392], [6.259, 2.785, 17.405], [6.335, 2.373, 22.782], [4.53, 10.447, 19.551], [6.326, 1.269, 19.029], [8.065, 7.676, 19.024], [2.735, 6.692, 19.06], [6.33, 6.372, 21.184], [6.405, 5.308, 17.917], [1.086, 4.955, 21.667], [2.833, 3.839, 21.385], [8.084, 8.761, 23.207], [1.084, 3.517, 23.201], [8.065, 0.022, 19.502], [9.833, 7.617, 22.775], [4.612, 2.495, 19.385], [2.854, 7.953, 17.373], [5.879, 7.746, 17.155], [4.532, 5.323, 19.573], [5.923, 3.828, 13.495], [9.83, 6.654, 19.114], [4.584, 10.207, 21.683], [1.164, -0.042, 19.494], [9.836, 6.369, 21.188], [1.105, 3.858, 17.732], [8.085, 10.209, 21.685], [6.335, 3.843, 21.388], [8.085, 1.075, 23.16], [2.834, 2.37, 22.783], [1.084, 10.207, 21.684], [9.837, 3.839, 21.383], [8.087, 4.955, 21.664], [1.087, 1.074, 23.159], [4.582, 8.759, 23.203], [9.804, 1.312, 19.048], [4.585, 1.073, 23.158], [4.796, 4.718, 16.024], [2.992, 2.669, 17.48], [9.727, 5.415, 17.293], [7.998, 2.462, 19.233], [6.335, 9.097, 21.395], [8.087, 3.518, 23.198], [6.334, 1.125, 21.201], [6.333, 7.615, 22.774], [2.783, 5.224, 17.674], [6.445, 6.151, 16.023], [10.053, 0.083, 17.506], [4.583, 4.955, 21.666], [2.833, 9.094, 21.392], [8.326, 5.134, 19.528], [9.835, 1.12, 21.202], [1.035, 7.84, 19.218], [8.082, 6.32, 23.138], [2.872, 0.019, 17.492], [2.849, 1.31, 19.11], [0.964, 5.244, 19.429], [4.634, 2.061, 15.083], [4.583, 3.516, 23.199], [8.087, 3.909, 17.855], [4.48, 9.239, 17.863], [6.272, 6.823, 19.204], [0.877, 2.761, 12.338], [2.698, 5.852, 15.159], [5.933, 3.314, 15.419], [4.529, 7.858, 19.371], [4.42, 1.436, 12.782], [10.722, 6.296, 14.918], [6.524, 8.467, 12.56], [9.809, 2.86, 17.56], [7.503, 4.343, 15.779], [0.218, 7.596, 12.995], [8.069, 9.275, 17.207], [1.072, 9.518, 15.382], [5.651, 6.517, 14.225], [2.252, 1.285, 14.241], [1.559, 3.672, 15.689], [2.905, 2.424, 15.594], [8.854, 9.219, 12.637]]}, "run_times": ["melt and quench of 2 cells with the learned potential PET-MAD, 64 runs (161 atoms): 2,079 to 7,228 s each on 4 vCPUs (AMD EPYC, Intel Xeon).", "r²SCAN relaxation, 128 runs (161 atoms): 100 to 903 s each on 16 vCPUs (AMD EPYC, Intel Xeon).", "HSE06 single point, 4 runs (161 atoms): 386 to 603 s each on 16 vCPUs (AMD EPYC)."]}